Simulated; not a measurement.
{"title": "HI breaking the last Si–Si back bond of (*Si)SiI₃, on Si(111), with one H on each top Si atom (after 2 HI)", "sort": "cleavage of the last back bond", "process": "chemical etching, by neutral molecules or atoms in a vacuum, with no ions, light or solvent", "equation": "(*Si)SiI₃ + HI(g) → *SiH + SiI₄(g)", "notation": "A star marks an atom that is bound to the rest of the solid, a dot a dangling bond, and (g) one molecule or atom in the gas.", "surface": "Si(111), with one H on each top Si atom. On the reacting Si atom, I took the place of H. The surface had already been through (*Si)₃SiI + HI(g) → (*Si)₂SiI₂ + *SiH. Then came (*Si)₂SiI₂ + HI(g) → (*Si)SiI₃ + *SiH. Each earlier step gave the lowest such product that a search found, whatever its barrier.", "molecules": ["HI, hydrogen iodide"], "series": [{"series": "A molecule breaks one of a surface atom's bonds (the proton's relay: none; the surface: Si(111), with one H on each top Si atom; the site: 1; the bond: to *Si (a back bond); the atom's end groups: I₃; the atom's bonds to the solid: 1; the earlier steps: 2 × HI)", "what_changes": "the etchant", "here": "HI"}, {"series": "A molecule breaks one of a surface atom's bonds (the etchant: HI; the proton's relay: none; the atom's end groups: I₃; the atom's bonds to the solid: 1; the earlier steps: 2 × HI; the kind of bond: one to the solid)", "what_changes": "the surface and its site", "here": "Si(111), with one H on each top Si atom; site 1; (*Si)SiI₃; bond to *Si (a back bond)"}, {"series": "A molecule breaks one of a surface atom's bonds (the etchant: HI; the proton's relay: none; the surface: Si(111), with one H on each top Si atom; the site: 1; the atom's end groups at first: I; the kind of bond: one to the solid; the earlier steps' gas: HI)", "what_changes": "the number of earlier steps on that atom", "here": "2, (*Si)SiI₃, bond to *Si (a back bond)"}, {"series": "A molecule breaks one of a surface atom's bonds (the etchant: HX; the proton's relay: none; the surface: Si(111), with one H on each top Si atom; the site: 1; the bond: to *Si (a back bond); the atom's end groups: X₃; the atom's bonds to the solid: 1; the earlier steps: 2 × HX)", "what_changes": "the halogen X", "here": "I"}], "method": {"slab": "The slab was cut from the bulk crystal, with 3 bilayers and an H-capped back. The lowest bilayer and its H are held. For this record DFT relaxed all but the 27 held atoms of the slab's 76 (Si₅₄H₁₉I₃), in a periodic cell of 11.53 by 11.53 Å at 120° (1.15 nm²) that is 27.5 Å high. The cell's sides and the held atoms' places were set beforehand, with our DFT code, another plane-wave PAW code.", "dft": "Plane-wave PAW DFT in VASP 6.6.1, with a cutoff of 500 eV, a 2×2 mesh of k-points shifted from Γ by 0.5 and 0.5 of a step, Gaussian smearing of 0.01 eV and a dipole correction. Each gas is one molecule in a box, at the same cutoff. The PAW datasets are VASP's H_GW, I and Si, whose projectors are applied in real space on slabs. Structures were converged on r²SCAN+rVV10's own forces, to 0.03 eV/Å unless a doubt says otherwise, by our optimiser, in which a learned potential only chooses the next point. A few later relaxations took BFGS steps instead. Each energy is then a single point from a fresh start, with its total moment held at a whole number. Where a closed shell on a slab had orbitals that polarise easily, or a narrow gap, a start with opposed moments was tried too, and a triplet if that won, if the gap was narrow or, in r²SCAN+rVV10, if one atom had filled and empty levels close together. A molecule with a small gap was tried at other total moments. Other methods began from r²SCAN+rVV10's moments, and on a slab kept an open shell's total. The lowest state is given, and that search can miss a lower one. The values in HSE06-D3(BJ), rev-vdW-DF2 and RPBE are such single points on r²SCAN+rVV10's structures, and not those methods' own minima or saddles. RPBE has no dispersion term, so can put a state that dispersion binds, as it does a large adsorbed molecule, far too high. Short launches in RPBE start each run, seed its spins, and print the charges of r²SCAN+rVV10's orbitals, which they then hold still. Their energies and forces, of which VASP can warn, aren't used. HSE06's exact exchange is on VASP's coarser grid (PRECFOCK = Fast), which by an estimate puts about 1% of such cases off by 0.02 to 0.05 eV, or over 10% of a small value.", "search": "Paths were searched with the potential PET-MAD (PET-MAD-S 1.6, learned from r²SCAN without spin), with D3(BJ) added. From 1 choice of reacting atoms it relaxed 313 poses with the bonds half made, tried to climb from 36 of them to saddles, and drove the bonds from 78 other starts, and found 1 path. 3 of the lowest paths were then tried in DFT. The record gives one that runs downhill from the gas if there is one, and otherwise the lowest, preferring those without side reactions. Each saddle has a negative curvature in DFT, and was followed down on both sides. A lower path, or another reaction altogether, may exist. Any barrier between the gas and the path's start wasn't searched for in DFT. Beside those counts, a second search from 32 new starts, with another learned potential, offered DFT two further paths. The path that is given came from it. The lowest product was also sought by a second search, from new starts.", "clusters": "A value “on a cluster” is the slab's in HSE06-D3(BJ), plus the named method's less HSE06-D3(BJ)'s on H14I4Si7, which is cut from each structure around the reacting atoms, with H on its 11 cut bonds. A gas is its own cluster. Those runs are PySCF's, all-electron and scalar-relativistic (X2C), with density fitting and no counterpoise correction. The functionals are in x2c-TZVPPall with added diffuse functions, and the VV10 and rVV10 terms are evaluated on densities that were converged without them. Whatever the cluster leaves out, such as most of a molecule's binding by dispersion, stays the hybrid's. As a test of the cut, the change from r²SCAN+rVV10 to HSE06-D3(BJ) in the barrier differs by 0.02 eV between cluster and slab, or 1% of that value. In six steps of deposition, ωB97M-V's values on a cluster lay a mean 0.07 eV (6%) from its values on the whole slab in our DFT code, mostly binding more, and 0.19 eV (25%) for one adsorption.", "zero_point_terms": "They are harmonic, from the vibrations of 12 atoms at and around the reacting bonds, with all the others held. DFT's are from central differences of 0.03 Å, which soften the turning of an X–H, so that a free H₂'s or HF's reads up to about 200i cm⁻¹. "}, "known_errors": ["Where 17 saddles from the same search were set against experiments, mostly for small molecules on silicon and metals, r²SCAN+rVV10's energy from the gas was off by 0.38 eV on average (70% of their mean size), and too low in 16. Against seven measured activation energies of eliminations from silanes, halodisilanes and germanes in the gas, r²SCAN+rVV10 with zero-point terms was off by 0.18 eV on average (8%), and missed our mark on the changes between like reactions (0.28 eV off, or about 100% of their mean size). On those molecules ωB97M-V (7%) and CCSD(T) (5%) met our marks. The highest step of one atom's removal didn't predict the measured activation energies of eight whole etches of Si and SiO₂, and missed our mark. Three of those, all by halogens or their atoms, had a stage for which no path to a stable product was found, and the other five were off by 0.8 eV on average (about 80%). These checks, and any counts of repeated searches, are from calculations in our DFT code, another code. The quickest 26 of 28 steps that were searched afresh in both codes had the same sort of outcome, though in one a search found only a part of the path. Their r²SCAN+rVV10 barriers and other energies differed by a mean 0.018 eV (under 2%), and by at most 0.05 eV but for two reaction energies (0.13 and 0.28 eV), whose searches probably found different products. The other 2 weren't compared.", "In a random 44 steps with a whole barrier, a harder search from another seed moved that by a mean 0.04 eV (3%), and lowered no highest saddle by over 0.05 eV, but in two it found only a barrier 0.3 or 0.5 eV (5 or 48%) higher. Of eight with a partial or stray path, it lowered one by 1.05 eV (75% of those barriers' mean). Of 11 with no barrier, it gave a saddle in one. ", "Energies are electronic ones, extrapolated to no smearing, with no zero-point, thermal or entropy terms and no spin–orbit coupling. They hold for this slab and coverage, and the slab's size wasn't varied for this case.", "A surface that earlier steps prepared may not be in its lowest form. ", "The earlier steps leave the group in a pit, where its neighbours' new atoms can press on it, and its leaving relieves that strain. "], "doubts": ["Some of these results are doubtful; see the notes after them."], "reacting_bonds": {"mechanism_searched": "The reacting Si atom gains I, and the Si atom from which it parts gains H.", "site_and_mechanism": "directly", "bonds_to_form": ["Si46–I77", "Si45–H78"], "bonds_to_break": ["I77–H78", "Si46–Si45"]}, "outcome": "Two saddles were found on the path.", "values": [{"quantity": "barrier, with further reactions", "definition": "The energy of saddle 1 less that of the adsorbed complex. It's the path's largest rise from a minimum to a later saddle. The path itself starts 0.13 eV above the latter, and no barrier between those two was calculated. It isn't that of the equation as written, since other bonds have changed too (in saddle 1, Si45–Si54 parted or parting).", "eV": {"r²SCAN+rVV10": 1.63, "HSE06-D3(BJ)": 1.68, "rev-vdW-DF2": 1.4, "RPBE": 1.83, "ωB97M-V on a cluster": 1.92}, "agreement": "The slab's 3 methods with dispersion span 0.28 eV, or 17% of r²SCAN+rVV10's value.", "zero_point_term_to_add_eV": {"r²SCAN+rVV10": -0.03}}, {"quantity": "saddle's energy from the gas, with further reactions", "definition": "The energy of saddle 1 less that of the reactants apart. It's negative where the saddle lies below the gas's level. It isn't that of the equation as written, since other bonds have changed too (in saddle 1, Si45–Si54 parted or parting).", "eV": {"r²SCAN+rVV10": 1.38, "HSE06-D3(BJ)": 1.31, "rev-vdW-DF2": 1.12, "RPBE": 1.88, "ωB97M-V on a cluster": 1.63}, "agreement": "The slab's 3 methods with dispersion agree on the sign, and span 0.26 eV, or 19% of r²SCAN+rVV10's value. RPBE, without dispersion, has the same sign as r²SCAN+rVV10.", "zero_point_term_to_add_eV": {"r²SCAN+rVV10": -0.02}}, {"quantity": "reverse barrier, with further reactions", "definition": "The energy of saddle 1 less that of the path's end. It's the largest such rise on the way back from the path's end. It isn't that of the equation as written, since other bonds have changed too (in saddle 1, Si45–Si54 parted or parting).", "eV": {"r²SCAN+rVV10": 2.4, "HSE06-D3(BJ)": 2.24, "rev-vdW-DF2": 2.03, "RPBE": 3.06, "ωB97M-V on a cluster": 2.64}, "agreement": "The slab's 3 methods with dispersion span 0.37 eV, or 15% of r²SCAN+rVV10's value.", "zero_point_term_to_add_eV": {"r²SCAN+rVV10": -0.1}}, {"quantity": "largest rise, with further reactions", "definition": "Each method's own largest rise from one state to a later one, between the reactants and the products, among the states that it calculated. In r²SCAN+rVV10 it's from the adsorbed complex to saddle 1. It isn't that of the equation as written, since other bonds have changed too (in saddle 1, Si45–Si54 parted or parting).", "eV": {"r²SCAN+rVV10": 1.63, "HSE06-D3(BJ)": 1.68, "rev-vdW-DF2": 1.4, "RPBE": 1.88, "ωB97M-V on a cluster": 1.92}, "agreement": "The slab's 3 methods with dispersion span 0.28 eV, or 17% of r²SCAN+rVV10's value.", "zero_point_term_to_add_eV": {"r²SCAN+rVV10": -0.03}}, {"quantity": "adsorption energy", "definition": "The energy of the adsorbed complex less that of the reactants apart. It's negative where the gas binds, before it reacts. Only places near the reacting sites were searched.", "eV": {"r²SCAN+rVV10": -0.24, "HSE06-D3(BJ)": -0.36, "rev-vdW-DF2": -0.28, "RPBE": 0.06, "ωB97M-V on a cluster": -0.3}, "agreement": "The slab's 3 methods with dispersion agree on the sign, and span 0.12 eV, or 50% of r²SCAN+rVV10's value. RPBE, without dispersion, has the opposite sign to r²SCAN+rVV10.", "zero_point_term_to_add_eV": {"r²SCAN+rVV10": 0.02}}, {"quantity": "reaction energy", "definition": "The energy of the products apart less that of the reactants apart. It's negative where the step releases energy. The surface after was relaxed from this path's end, and may not be in its lowest form.", "eV": {"HSE06-D3(BJ)": -0.09, "rev-vdW-DF2": -0.32, "RPBE": -1.45, "ωB97M-V on a cluster": -0.26}, "zero_point_term_to_add_eV": {"r²SCAN+rVV10": 0.08}}, {"quantity": "reaction energy to the lowest product found", "definition": "The same equation's energy, to the lowest product of a separate search over sites and conformers, which a learned potential proposed and DFT relaxed. No path to that product was calculated. This case's series take this value. Its route or site: directly. In it Si45 is bonded to H78, Si54, Si48 and Si30; H78 is bonded to Si45.", "eV": {"r²SCAN+rVV10": -1.3, "HSE06-D3(BJ)": -0.89, "rev-vdW-DF2": -1.01, "RPBE": -2.16}, "agreement": "The slab's 3 methods with dispersion agree on the sign, and span 0.41 eV, or 32% of r²SCAN+rVV10's value. RPBE, without dispersion, has the same sign as r²SCAN+rVV10."}, {"quantity": "reaction energy before anything leaves", "definition": "The energy of the path's end less that of the reactants apart. In r²SCAN+rVV10 the path's end lies 0.80 eV above the lowest adsorbed product found.", "eV": {"r²SCAN+rVV10": -1.02, "HSE06-D3(BJ)": -0.92, "rev-vdW-DF2": -0.91, "RPBE": -1.17, "ωB97M-V on a cluster": -1.01}, "agreement": "The slab's 3 methods with dispersion agree on the sign, and span 0.11 eV, or 11% of r²SCAN+rVV10's value. RPBE, without dispersion, has the same sign as r²SCAN+rVV10.", "zero_point_term_to_add_eV": {"r²SCAN+rVV10": 0.09}}, {"quantity": "desorption energy of what leaves", "definition": "The energy of the products apart less that of the path's end. It includes the surface's relaxation afterwards, and no barrier to it was searched for. In r²SCAN+rVV10 its surface after the step lies 0.81 eV above the lowest product found, so a better way to the gas may need up to that much less. In r²SCAN+rVV10 the path's end lies 0.80 eV above the lowest adsorbed product found.", "eV": {"r²SCAN+rVV10": 0.53, "HSE06-D3(BJ)": 0.83, "rev-vdW-DF2": 0.59, "RPBE": -0.28, "ωB97M-V on a cluster": 0.75}, "agreement": "The slab's 3 methods with dispersion agree on the sign, and span 0.30 eV, or 57% of r²SCAN+rVV10's value. RPBE, without dispersion, has the opposite sign to r²SCAN+rVV10.", "zero_point_term_to_add_eV": {"r²SCAN+rVV10": -0.01}}, {"quantity": "reaction energy to the lowest adsorbed product found", "definition": "The energy of a lower form of the path's end less that of the reactants apart. DFT had met it in this case's searches, and relaxed it again, but no path to it is given. The atoms that are to leave lie up to 4.4 Å from their places at the path's end, and the others up to 3.5 Å. No bond's length differs by over 15%.", "eV": {"r²SCAN+rVV10": -1.82, "HSE06-D3(BJ)": -1.71, "rev-vdW-DF2": -1.6, "RPBE": -1.87}, "agreement": "The slab's 3 methods with dispersion agree on the sign, and span 0.22 eV, or 12% of r²SCAN+rVV10's value. RPBE, without dispersion, has the same sign as r²SCAN+rVV10.", "zero_point_term_to_add_eV": {"r²SCAN+rVV10": 0.08}}, {"quantity": "desorption energy from the lowest adsorbed product found", "definition": "The energy of the products apart less that of this adsorbed product. It includes the surface's relaxation afterwards, and no barrier to it was searched for. Here the surface was relaxed from this product, and in r²SCAN+rVV10 lies 0.81 eV below the path's own surface after the step.", "eV": {"r²SCAN+rVV10": 0.52, "HSE06-D3(BJ)": 0.82, "rev-vdW-DF2": 0.59, "RPBE": -0.28}, "agreement": "The slab's 3 methods with dispersion agree on the sign, and span 0.30 eV, or 58% of r²SCAN+rVV10's value. RPBE, without dispersion, has the opposite sign to r²SCAN+rVV10.", "zero_point_term_to_add_eV": {"r²SCAN+rVV10": -0.01}}], "notes": ["No rate is given, since the barrier or the vibrations that were calculated don't support one."], "states": {"about": "All of these are r²SCAN+rVV10's, unless a key names another method. An atom's number is its place in the cell, and a bonded neighbour is any atom within about 1.3 times the sum of the covalent radii, which at a saddle can be a mere contact. Energies count from the surface before the step, with any arriving gas far away. An imaginary wavenumber is from DFT's curvature along a direction that the optimiser's model gave, so its size is roughly a lower limit. Stiff vibrations are the harmonic ones above 1300 cm⁻¹, of the atoms around the reacting bonds alone. A slab's gap and edges are those of the whole thin slab at its k-points, surface states and underside included, so they aren't the material's own. Those points omit Γ, so they can overstate even the slab's gap, and serve only to compare states. Where a molecule has no bound empty level, its LUMO is a state of its box. The dipole is the whole cell's, and is positive where its positive end is on top. Bader's charges are left out where their basins were doubtful, and on a slab with covalent bonds between like atoms, where their signs can mislead. Hirshfeld's are on another scale, and are usually several times smaller. ", "in_order": [{"state": "the surface before the step", "is": "a minimum", "lengths_Å": {"Si46–Si45": 2.48}, "stiff_vibrations_per_cm": [2186, 2188], "bonded_neighbours_Å": {"Si45": "Si48 2.35, Si54 2.35, Si46 2.48, Si30 2.54", "Si46": "I75 2.46, I73 2.46, I72 2.50, Si45 2.48"}, "hirshfeld_charges_e": {"Si45": 0.04, "Si46": 0.16}, "gap_eV": {"r²SCAN+rVV10": 1.39, "HSE06-D3(BJ)": 1.83}, "band_edges_from_the_vacuum_eV": {"r²SCAN+rVV10": {"highest_filled": -5.39, "lowest_empty": -4.0}, "HSE06-D3(BJ)": {"highest_filled": -5.66, "lowest_empty": -3.83}}, "dipole_e_Å": -0.19}, {"state": "the arriving gas", "is": "a molecule of HI", "lengths_Å": {"I77–H78": 1.61}, "stiff_vibrations_per_cm": [2345], "bonded_neighbours_Å": {"I77": "H78 1.61", "H78": "I77 1.61"}, "hirshfeld_charges_e": {"I77": -0.04, "H78": 0.04}, "homo_lumo_gap_eV": {"r²SCAN+rVV10": 5.61, "HSE06-D3(BJ)": 6.2}}, {"state": "the adsorbed complex", "is": "a minimum off the path, the lowest that was found with the gas whole, which may lie at another site", "energy_eV": -0.24, "lengths_Å": {"I77–H78": 1.63, "H78–I72": 2.73, "I77–I72": 4.36}, "stiff_vibrations_per_cm": [2151, 2185, 2196], "bonded_neighbours_Å": {"I72": "Si46 2.52", "I77": "H78 1.63", "H78": "I77 1.63"}, "hirshfeld_charges_e": {"I72": 0.02, "I77": -0.03, "H78": 0.01}, "gap_eV": {"r²SCAN+rVV10": 1.36, "HSE06-D3(BJ)": 1.8}, "dipole_e_Å": -0.27}, {"state": "the path's start", "is": "a minimum", "energy_eV": -0.12, "lengths_Å": {"Si46–I77": 5.25, "Si45–H78": 4.84, "I77–H78": 1.63, "Si46–Si45": 2.59}}, {"state": "saddle 1", "is": "a saddle", "energy_eV": 1.38, "lengths_Å": {"Si46–I77": 3.12, "Si45–H78": 1.7, "I77–H78": 2.28, "Si46–Si45": 2.65}, "angles_deg": {"H78–I77–Si46": 64, "Si45–Si46–I77": 76, "I77–H78–Si45": 128, "Si46–Si45–H78": 82}, "imaginary_wavenumber_per_cm": 314, "stiff_vibrations_per_cm": [2210, 2221], "bonded_neighbours_Å": {"Si45": "H78 1.70, Si48 2.37, Si54 2.58, Si46 2.65, Si30 2.71", "Si46": "I73 2.49, I72 2.49, I75 2.54, I77 3.12, Si45 2.65", "I77": "Si46 3.12", "H78": "Si45 1.70, Si54 1.74"}, "hirshfeld_charges_e": {"Si45": 0.09, "Si46": 0.16, "I77": -0.06, "H78": -0.04}, "gap_eV": {"r²SCAN+rVV10": 0.93, "HSE06-D3(BJ)": 1.34}, "dipole_e_Å": -0.48, "other_bonds_since_the_reactants": "Si54–H78 formed"}, {"state": "intermediate 1", "is": "a minimum", "energy_eV": 1.18, "lengths_Å": {"Si46–I77": 2.82, "Si45–H78": 1.67, "I77–H78": 2.95, "Si46–Si45": 2.66}, "other_bonds_since_the_reactants": "Si54–H78 formed, and Si45–Si54 parted"}, {"state": "saddle 2", "is": "a saddle", "energy_eV": 1.29, "lengths_Å": {"Si46–I77": 2.67, "Si45–H78": 1.66, "I77–H78": 3.09, "Si46–Si45": 3.15}, "angles_deg": {"H78–I77–Si46": 76, "Si45–Si46–I77": 81, "I77–H78–Si45": 102, "Si46–Si45–H78": 91}, "stiff_vibrations_per_cm": [1606, 2191, 2236], "bonded_neighbours_Å": {"Si45": "H78 1.66, Si48 2.38, Si30 2.54, Si54 2.77", "Si46": "I72 2.49, I73 2.49, I75 2.59, I77 2.67", "I77": "Si46 2.67", "H78": "Si54 1.62, Si45 1.66"}, "hirshfeld_charges_e": {"Si45": 0.07, "Si46": 0.17, "I77": -0.01, "H78": -0.07}, "gap_eV": {"r²SCAN+rVV10": 0.81, "HSE06-D3(BJ)": 1.17}, "dipole_e_Å": -0.43, "other_bonds_since_the_reactants": "Si54–H78 formed"}, {"state": "the path's end", "is": "a minimum", "energy_eV": -1.02, "lengths_Å": {"Si46–I77": 2.44, "Si45–H78": 1.51, "I77–H78": 5.49, "Si46–Si45": 5.48}, "stiff_vibrations_per_cm": [2020, 2172, 2183], "bonded_neighbours_Å": {"Si45": "H78 1.51, Si54 2.33, Si48 2.33, Si30 2.34", "Si46": "I73 2.44, I72 2.44, I77 2.44, I75 2.44", "I77": "Si46 2.44", "H78": "Si45 1.51"}, "hirshfeld_charges_e": {"Si45": 0.04, "Si46": 0.18, "I77": 0.01, "H78": -0.1}, "gap_eV": {"r²SCAN+rVV10": 1.55, "HSE06-D3(BJ)": 1.98}, "dipole_e_Å": 0.09}, {"state": "the surface after the step", "is": "a minimum", "lengths_Å": {"Si45–H78": 1.51}, "stiff_vibrations_per_cm": [2023, 2161, 2164], "bonded_neighbours_Å": {"Si45": "H78 1.51, Si48 2.33, Si54 2.33, Si30 2.34", "H78": "Si45 1.51"}, "hirshfeld_charges_e": {"Si45": 0.04, "H78": -0.1}, "gap_eV": {"r²SCAN+rVV10": 1.56, "HSE06-D3(BJ)": 1.98}, "band_edges_from_the_vacuum_eV": {"r²SCAN+rVV10": {"highest_filled": -5.07, "lowest_empty": -3.51}, "HSE06-D3(BJ)": {"highest_filled": -5.29, "lowest_empty": -3.31}}, "dipole_e_Å": 0.04}, {"state": "the leaving gas", "is": "a molecule of SiI₄", "lengths_Å": {"Si46–I77": 2.44}, "bonded_neighbours_Å": {"Si46": "I75 2.44, I73 2.44, I77 2.44, I72 2.44", "I77": "Si46 2.44"}, "hirshfeld_charges_e": {"Si46": 0.17, "I77": -0.04}, "homo_lumo_gap_eV": {"r²SCAN+rVV10": 3.63, "HSE06-D3(BJ)": 4.26}}]}, "structures": {"about": "Positions in Å of the reacting groups and the atoms that hold them, with the vacuum along +z. The minima and saddles are r²SCAN+rVV10's. The slab is periodic in its plane, so two bonded atoms may be printed a cell apart.", "the path's start": "Si30 3.85 2.30 11.65; Si45 3.85 2.11 14.19; Si46 3.82 3.33 16.48; Si48 5.84 0.93 14.54; Si54 1.85 0.93 14.55; I72 1.78 2.78 17.83; I73 5.65 2.54 17.96; I75 3.93 5.76 16.92; I77 3.04 -1.25 18.93; H78 2.64 0.28 18.51", "saddle 1": "Si30 3.83 2.26 11.67; Si45 3.91 2.21 14.38; Si46 3.80 3.11 16.87; Si48 5.96 1.04 14.60; Si54 1.70 0.90 14.61; I72 1.72 2.90 18.22; I73 5.91 2.98 18.20; I75 3.75 5.66 16.85; I77 3.86 0.01 17.21; H78 3.37 0.78 15.11", "saddle 2": "Si30 3.84 2.27 11.63; Si45 3.96 2.37 14.17; Si46 3.76 2.82 17.28; Si48 5.92 1.10 14.55; Si54 1.66 0.87 14.57; I72 1.63 2.80 18.58; I73 5.89 2.95 18.57; I75 3.68 5.37 16.89; I77 3.87 0.16 17.26; H78 3.25 0.88 14.32", "the path's end": "Si30 3.85 2.27 11.36; Si45 3.85 1.59 13.60; Si46 3.02 2.50 18.94; Si48 5.89 1.09 14.62; Si54 1.80 1.09 14.61; I72 0.58 2.53 18.97; I73 3.88 3.31 21.07; I75 3.83 3.95 17.15; I77 3.79 0.22 18.56; H78 3.85 0.18 13.07"}, "notes_on_the_results": {"doubts": ["By intermediate 1, Si45–Si54 parted too. The equation doesn't show that, and the energies include it.", "Another proposed path, which might be lower, came to nothing in DFT. It reacted in another way first.", "The surface after the step has H78 on the far side of Si45 from the bond that parted. "]}, "run_times": ["search for the lowest product with the learned potential PET-MAD and D3(BJ), 3 runs (74 to 78 atoms): 126 to 253 s each on 16 vCPUs (AMD EPYC).", "relaxations with the learned potential PET-MAD and D3(BJ) (76 atoms): 92 s on 8 vCPUs (Intel Xeon).", "search for the step's paths with the learned potential PET-MAD and D3(BJ), 2 runs (78 atoms): 4,146 to 7,630 s each on 16 vCPUs (AMD EPYC, Intel Xeon).", "starts for a second search with the learned potential PET-MAD and D3(BJ), 2 runs (78 atoms): 145 to 167 s each on 8 vCPUs (AMD EPYC, Intel Xeon).", "searches for saddles and their ends with a learned potential, and not DFT, 2 runs (78 atoms): 82 to 139 s each on one shared H100.", "first guesses at the step's saddles with the learned potential PET-MAD and D3(BJ) (78 atoms): 206 s on 16 vCPUs (AMD EPYC).", "relaxations with a learned potential, and not DFT (73 atoms): 17 s on one shared H100.", "checks of the proposed structures with the learned potential PET-MAD and D3(BJ) (78 atoms): 28 s on 8 vCPUs (AMD EPYC).", "single points on a second search's paths with the learned potential PET-MAD and D3(BJ) (78 atoms): 95 s on 4 vCPUs (AMD EPYC).", "single points of a molecule or a capped cluster in HSE06-D3(BJ), ωB97M-V, r²SCAN+rVV10, in a triple-zeta basis, in PySCF, 5 runs (23 to 25 atoms): 228 to 988 s each on 16 vCPUs (AMD EPYC).", "single points of a molecule or a capped cluster in HSE06-D3(BJ), ωB97M-V, r²SCAN+rVV10, in a triple-zeta basis, in PySCF, 3 runs (2 to 20 atoms): 15 to 99 s each on 8 vCPUs (AMD EPYC, Intel Xeon)."]}